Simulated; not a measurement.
{"formula": "Li2CuPdF6", "space_group": "P1", "property": "refractive index and optical absorption", "method": {"name": "r²SCAN by independent particles, moved to HSE06's gap, without excitons, local fields, phonons or spin–orbit coupling", "program": "dft", "known_error": "We have no test on magnets, and in our tests on 54 other crystals with direct gaps over 1.2 eV, it missed the refractive index measured below the gap by 3% on average."}, "notes": ["The onsets share the error of HSE06's gap. In our tests on 44 magnetic insulators of 3d metals, HSE06 missed the measured gap, mostly an edge of absorption, by 0.7 eV on average, and was usually too wide.", "The remaining notes are on the crystal's structure and ground state.", "r²SCAN can choose the wrong magnetic order, or give one to a crystal that really has none."], "caution": "Some of these results are doubtful; see the notes after them.", "structure": {"cell": {"a": 5.082, "b": 5.159, "c": 5.418, "alpha": 115.2, "beta": 90.15, "gamma": 117.23}, "sites": [["Li", "1a", 0, 0, 0], ["Li", "1a", 0.4832, 0.0201, 0.5045], ["Cu", "1a", 0.7732, 0.5737, 0.3782], ["Pd", "1a", 0.2746, 0.5703, 0.88], ["F", "1a", 0.0127, 0.4162, 0.1569], ["F", "1a", 0.1857, 0.0668, 0.6869], ["F", "1a", 0.355, 0.0573, 0.1796], ["F", "1a", 0.5619, 0.7572, 0.6284], ["F", "1a", 0.7008, 0.7477, 0.1534], ["F", "1a", 0.8486, 0.4363, 0.6375]], "relaxed_in": "r²SCAN", "starting_structure": "a calculated one from the Alexandria database"}, "values": {"refractive_index_at_long_wavelengths": 1.62, "electronic_permittivity": 2.61, "refractive_index_at_589_nm": 1.65, "refractive_index_at_589_nm_by_polarisation": {"at 52° from b": 1.62, "at 32° from a": 1.66, "at 28° from c": 1.67}, "birefringence_at_long_wavelengths": 0.05, "birefringence_at_589_nm": 0.058, "abbe_number": 24, "onset_of_direct_absorption_at_1_per_μm_eV": 3.98, "onset_above_band_gap_eV": 0.05, "onset_of_direct_absorption_at_10_per_μm_eV": 4.32, "direct_absorption_at_589_nm_per_μm": 0, "efficiency_of_an_ideal_solar_cell_0.5_μm_thick_by_direct_absorption_percent": 0.0}, "ground_state": {"method": "r²SCAN", "program": "dft", "energy_above_hull_meV_per_atom": 29, "magnetic_order": "antiferromagnetic"}, "notes_on_the_results": {"notes": ["Every transition is moved up by 2.63 eV, which makes the least direct gap 3.98 eV, as in HSE06. The band gap in HSE06 is 3.93 eV, and without phonons nothing is absorbed between the two.", "The transition across r²SCAN's least direct gap is forbidden or nearly so: its Kane energy 2|p|²/m is under 0.01 eV. No transition at that point up to 3.0 eV higher has a mean Kane energy of 1 eV.", "Some polarisation reaches 1 per μm at 3.98 eV, and at 4.40 eV all of them do, a spread of 0.42 eV. The first polarisation lies at 12° from c and the last nearly perpendicular to the ac plane, 82° apart.", "Up to 11 eV, the mean ε₂, smoothed by 0.1 eV, has peaks of 3.6 at 4.7 eV, 1.1 at 5.9 eV and 1.9 at 7.9 eV.", "The shift exceeds the gap that it corrects, so the strength of the absorption near the edge is uncertain. Where that absorption is strong, the index is uncertain too, even at long wavelengths. In a magnet one shift for all transitions is crude, and those within an ion's own shell, which colour many such crystals, are missing.", "The remaining notes are on the crystal's structure and ground state.", "The crystal's relaxation began in space group R3 with 10 atoms in the primitive cell, and didn't keep that symmetry.", "Without a U, the gap in r²SCAN of a compound with moments on an open d shell can be several times too narrow."]}, "run_times": {"this_property": ["HSE06 single point with band energies (20 atoms, 32 k-points, bands at 1 k-point, spin-polarised): 39 s on 16 vCPUs (Intel Xeon).", "r²SCAN single point with independent-particle optics (20 atoms, 168 k-points, 84-point k-mesh for the optics, 147 bands, k·p interpolation between the k-points, spin-polarised): 87 s on 16 vCPUs (Intel Xeon).", "r²SCAN single point with independent-particle optics (20 atoms, 168 k-points, 1 k-point for the optics, 35 empty bands, spin-polarised): 59 s on 16 vCPUs (Intel Xeon).", "Together these used 49 vCPU-minutes."]}}